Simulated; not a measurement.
{"material": "amorphous SiO₂/largely crystalline HfO₂ with an oxide layer of 50% Ga and 50% Ta", "family": "dipole layers between amorphous silica and largely crystalline hafnia", "design": {"dopant": "Ta", "codopant": "Ga", "share": 50}, "added_cations_1e14_per_cm2": {"Ga": 3.63, "Ta": 3.63}, "method": "Learned potentials made this structure. NEP89 quenched the two films, and PET-MAD relaxed them, and then, with every mass set to 25 u, melted the middle of the stack at 5000 K, held it at 3200 K for 4.5 ps, cooled it to 1400 K in 9 ps and then to 100 K, and relaxed it. r²SCAN at 500 eV (PAW, Γ point, dipole correction) then relaxed it for up to 12 steps, towards 0.12 eV/Å. Atoms tagged 0 stayed where the potentials put them, and those tagged 2 moved as one body. The undoped stacks' and crystalline oxides' values were calculated beforehand in the DFT code, with the same PAW files. A threshold shift is the vacuum step of a blank, which is the same stack with a layer of HfO₂, less this stack's.", "check_against_measurements": "This method missed its check: for six elements, differences between mean shifts were 0.32 V off, where 0.25 was allowed and predicting no change gives 0.44. That supports a large change's direction, and not its size. The other quantities are unchecked. No measured shift was compared for Ga.", "limits": "There is no silicon channel, gate metal or fixed charge, and the layer was put at the interface by hand. The potentials have no explicit long-range electrostatics. PET-MAD's energies favour large dipoles more than r²SCAN's do, so it probably exaggerates differences between layers. The slab's free faces can set its gap. The melt's height is fixed by an assumed volume for each oxide, which the added thickness mostly repeats.", "note": "This is one small glass. Its step scatters from glass to glass by 0.6 to 1.2 V, depending on the layer, so only the mean of many is a prediction. A state's shares are as the DFT code divides it among the atoms, and another division would give other shares.", "zero_of_the_shifts": "The blank only adds HfO₂ to HfO₂, which should shift nothing, yet its vacuum step lies 0.26 ± 0.05 V from that of the stack with no layer, for an unknown cause. So the zero of these shifts is unsure by about that much, and those from the blank were mostly more negative than the measured ones.", "threshold_shift_of_all_cells_V": {"mean": 0.022, "standard_error": 0.058, "cells": 127, "mean_from_the_stack_with_no_layer": 0.29}, "r2SCAN": {"vacuum_step_hafnia_less_silica_eV": -1.677, "slab_gap_eV": 3.948, "highest_filled_state_shares": {"O": 0.95, "Si": 0.0, "Hf": 0.05, "Ga": 0.0, "Ta": 0.0}, "lowest_empty_state_shares": {"O": 0.38, "Si": 0.01, "Hf": 0.1, "Ga": 0.0, "Ta": 0.51}, "threshold_shift_V": 0.215, "largest_force_left_eV_per_angstrom": 0.04, "dopants": {"Ga": {"effective_coordination_number": 3.52, "oxygen_bond_angstrom": 1.821, "share_of_its_oxygens_on_Si": 0.86, "share_of_its_oxygens_on_Hf": 0.07}, "Ta": {"effective_coordination_number": 5.27, "oxygen_bond_angstrom": 1.95, "share_of_its_oxygens_on_Si": 0.4, "share_of_its_oxygens_on_Hf": 0.5}}, "Si_O_Si_bridges": 37, "oxygens_on_one_Si": 22, "O_O_bonds": 0}, "structure_from_the_learned_potentials": {"cell_angstrom": [10.5, 10.5, 29.0], "elements": "O Si O O O O O O O O O O O Si Si Si O O Si Si O O O O Si Si O Si Si O Si O Si O O O O Si O Si Si O O O Si O O O O O Si O O O O O O O Si O Si O Si O O Si Si Si Si O O O Hf O O Hf Hf O O O O O O O O O O O O Hf O O O Hf O Hf O O O O O O Hf O Hf O O Hf Hf Hf O O Hf O O O Hf Hf O O O O Hf O Hf Hf O Hf O Hf O Hf O O Hf Hf O O O Hf O O O Hf Ga O O O O O O O O Ta Ga O O O Ta O Ta O O Ga O Ga Ta O", "tags": "011001110001000011001101111100011001001110000010100101100001111000110011111211222221112122211112112122211122112122221122112121221122211222111212111111111111111111111111", "positions_angstrom": [[9.02, 7.674, 5.941], [1.377, 7.123, 12.309], [2.098, 3.536, 11.565], [6.569, 7.898, 8.551], [5.704, 0.952, 7.592], [5.179, 3.285, 18.223], [4.962, 4.357, 12.239], [2.511, 1.622, 9.748], [7.184, 9.766, 6.003], [5.627, 4.313, 5.375], [6.888, 3.154, 7.259], [1.43, 0.901, 12.055], [9.786, 10.264, 5.9], [10.114, 6.482, 6.279], [3.222, 9.884, 6.221], [6.782, 3.162, 5.631], [3.155, 8.791, 12.391], [5.258, 7.068, 12.374], [4.653, 4.762, 6.64], [9.652, 3.538, 5.915], [10.389, 6.317, 12.243], [5.64, 5.854, 10.174], [3.261, 10.345, 7.773], [5.664, 2.764, 9.622], [5.838, 5.692, 11.749], [2.46, 7.973, 9.555], [1.883, 9.478, 9.626], [4.528, 8.366, 11.688], [9.175, 4.836, 8.537], [6.327, 1.685, 5.141], [5.993, 0.391, 6.068], [5.574, 9.58, 11.818], [8.622, 0.421, 14.384], [0.166, 2.249, 5.774], [3.303, 5.57, 6.216], [2.356, 4.236, 14.501], [5.41, 5.811, 7.606], [2.508, 6.942, 6.633], [7.916, 10.201, 13.09], [9.445, 3.198, 15.237], [7.885, 8.699, 9.304], [2.224, 7.022, 8.225], [3.272, 8.268, 6.14], [9.987, 6.098, 7.871], [8.67, 9.215, 6.431], [1.891, 0.118, 5.6], [8.77, 7.68, 10.197], [4.352, 3.371, 7.477], [9.123, 1.967, 14.224], [10.084, 5.055, 5.468], [0.534, 0.724, 6.303], [9.912, 4.727, 9.959], [1.067, 7.062, 5.921], [3.891, 1.706, 12.009], [6.756, 1.534, 11.853], [8.748, 9.251, 8.053], [8.274, 3.358, 5.059], [9.363, 3.619, 7.498], [5.638, 2.512, 8.065], [7.083, 7.286, 16.643], [6.962, 10.454, 11.768], [3.96, 7.945, 10.172], [10.4, 8.53, 14.517], [4.597, 10.316, 5.501], [0.81, 0.624, 7.932], [6.348, 6.304, 8.806], [2.426, 1.972, 11.36], [4.98, 3.146, 16.536], [2.168, 0.381, 8.822], [7.698, 5.417, 8.801], [7.557, 9.923, 10.326], [1.358, 7.263, 10.622], [0.134, 7.201, 17.867], [8.308, 5.616, 17.961], [7.288, 8.888, 20.209], [1.929, 0.684, 23.508], [1.911, 9.898, 19.753], [1.896, 6.921, 18.752], [3.678, 7.083, 23.94], [3.678, 9.89, 23.88], [7.177, 9.892, 23.888], [7.18, 1.834, 23.939], [3.679, 4.641, 23.886], [9.236, 0.614, 18.122], [7.074, 3.524, 20.344], [10.377, 5.92, 19.54], [8.919, 4.688, 21.932], [7.873, 0.347, 15.795], [8.928, 7.409, 22.124], [8.928, 0.687, 23.51], [5.427, 9.936, 21.927], [3.777, 5.899, 19.832], [6.506, 0.654, 18.776], [5.369, 9.916, 19.809], [0.257, 8.671, 20.4], [1.929, 5.935, 23.512], [5.445, 4.502, 15.842], [0.5, 5.655, 16.593], [8.918, 9.936, 21.926], [8.091, 3.59, 16.087], [7.176, 4.643, 23.894], [5.428, 4.687, 21.931], [5.43, 0.686, 23.512], [1.774, 3.725, 18.364], [3.368, 2.343, 18.654], [3.636, 3.457, 20.296], [3.678, 1.831, 23.938], [0.179, 3.272, 22.412], [0.071, 2.15, 18.596], [1.768, 5.154, 19.883], [1.926, 4.683, 21.93], [8.767, 3.012, 18.464], [3.68, 8.521, 22.409], [1.929, 2.157, 22.121], [5.429, 7.408, 22.127], [1.926, 9.932, 21.925], [3.838, 7.11, 18.152], [8.777, 4.584, 19.764], [0.176, 9.891, 23.878], [0.18, 7.083, 23.938], [3.593, 8.725, 20.251], [0.33, 0.761, 20.073], [0.179, 8.52, 22.408], [2.434, 10.467, 14.809], [7.179, 3.277, 22.415], [9.266, 9.816, 19.696], [7.18, 7.085, 23.941], [3.679, 3.272, 22.412], [0.129, 3.501, 20.257], [7.513, 1.551, 17.332], [0.18, 1.832, 23.937], [8.927, 5.937, 23.515], [5.431, 2.159, 22.126], [1.85, 1.015, 17.948], [5.461, 4.685, 19.821], [5.43, 5.936, 23.516], [8.929, 2.16, 22.124], [0.178, 4.641, 23.883], [3.375, 2.875, 16.571], [1.852, 9.915, 16.558], [0.716, 9.237, 18.176], [1.929, 7.406, 22.123], [0.222, 2.95, 16.249], [7.178, 8.526, 22.412], [10.067, 6.478, 10.352], [9.698, 4.446, 14.181], [0.696, 8.238, 15.888], [7.355, 5.744, 14.611], [5.714, 5.857, 18.074], [3.72, 0.676, 19.678], [9.19, 7.51, 14.262], [3.191, 5.714, 16.806], [0.904, 8.432, 13.198], [7.042, 5.414, 16.44], [3.017, 4.473, 12.797], [3.265, 8.919, 17.364], [10.024, 10.082, 14.564], [8.888, 8.208, 18.397], [7.174, 7.354, 18.667], [5.825, 1.866, 16.215], [1.915, 4.446, 16.27], [2.583, 6.233, 12.741], [5.522, 8.349, 18.517], [5.36, 2.534, 11.369], [7.144, 6.096, 20.125], [2.241, 10.188, 13.082], [8.76, 5.856, 13.412], [7.458, 5.539, 12.048]]}, "structure_after_r2SCAN": {"cell_angstrom": [10.5, 10.5, 29.0], "elements": "O Si O O O O O O O O O O O Si Si Si O O Si Si O O O O Si Si O Si Si O Si O Si O O O O Si O Si Si O O O Si O O O O O Si O O O O O O O Si O Si O Si O O Si Si Si Si O O O Hf O O Hf Hf O O O O O O O O O O O O Hf O O O Hf O Hf O O O O O O Hf O Hf O O Hf Hf Hf O O Hf O O O Hf Hf O O O O Hf O Hf Hf O Hf O Hf O Hf O O Hf Hf O O O Hf O O O Hf Ga O O O O O O O O Ta Ga O O O Ta O Ta O O Ga O Ga Ta O", "tags": "011001110001000011001101111100011001001110000010100101100001111000110011111211222221112122211112112122211122112122221122112121221122211222111212111111111111111111111111", "positions_angstrom": [[9.02, 7.674, 5.941], [1.26, 6.886, 12.329], [1.955, 3.356, 11.66], [6.569, 7.898, 8.551], [5.704, 0.952, 7.592], [4.85, 2.728, 18.215], [4.855, 4.254, 12.186], [2.501, 1.541, 9.84], [7.184, 9.766, 6.003], [5.627, 4.313, 5.375], [6.888, 3.154, 7.259], [1.431, 0.714, 12.174], [9.786, 10.264, 5.9], [10.114, 6.482, 6.279], [3.222, 9.884, 6.221], [6.782, 3.162, 5.631], [3.133, 8.664, 12.527], [5.185, 6.946, 12.398], [4.653, 4.762, 6.64], [9.652, 3.538, 5.915], [10.294, 6.074, 12.258], [5.599, 5.834, 10.147], [3.261, 10.345, 7.773], [5.662, 2.72, 9.635], [5.729, 5.587, 11.716], [2.378, 7.93, 9.589], [1.847, 9.447, 9.6], [4.45, 8.256, 11.736], [9.175, 4.836, 8.537], [6.327, 1.685, 5.141], [5.993, 0.391, 6.068], [5.503, 9.46, 11.758], [8.461, 0.064, 14.405], [0.166, 2.249, 5.774], [3.303, 5.57, 6.216], [2.222, 3.976, 14.532], [5.41, 5.811, 7.606], [2.508, 6.942, 6.633], [7.792, 9.921, 13.069], [9.243, 2.834, 15.175], [7.874, 8.695, 9.296], [2.224, 7.022, 8.225], [3.272, 8.268, 6.14], [9.987, 6.098, 7.871], [8.67, 9.215, 6.431], [1.891, 0.118, 5.6], [8.726, 7.674, 10.223], [4.352, 3.371, 7.477], [8.947, 1.591, 14.188], [10.084, 5.055, 5.468], [0.534, 0.724, 6.303], [9.892, 4.69, 9.957], [1.067, 7.062, 5.921], [3.863, 1.644, 12.096], [6.683, 1.406, 11.915], [8.748, 9.251, 8.053], [8.274, 3.358, 5.059], [9.363, 3.619, 7.498], [5.638, 2.512, 8.065], [6.749, 6.745, 16.681], [6.882, 10.331, 11.757], [3.856, 7.858, 10.237], [10.226, 8.168, 14.52], [4.597, 10.316, 5.501], [0.81, 0.624, 7.932], [6.348, 6.304, 8.806], [2.38, 1.818, 11.464], [4.669, 2.627, 16.524], [2.168, 0.381, 8.822], [7.698, 5.417, 8.801], [7.514, 9.909, 10.305], [1.27, 7.202, 10.666], [-0.16, 6.635, 17.935], [7.922, 5.014, 17.998], [6.945, 8.261, 20.23], [1.601, -0.004, 23.538], [1.621, 9.156, 19.745], [1.557, 6.399, 18.905], [3.35, 6.395, 23.97], [3.35, 9.202, 23.91], [6.849, 9.204, 23.918], [6.852, 1.145, 23.968], [3.35, 3.952, 23.915], [8.828, 0.032, 18.276], [6.748, 2.872, 20.346], [10.049, 5.267, 19.53], [8.59, 3.999, 21.962], [7.693, -0.029, 15.805], [8.599, 6.72, 22.154], [8.6, -0.002, 23.54], [5.099, 9.247, 21.956], [3.438, 5.261, 19.918], [6.082, 0.087, 18.759], [5.026, 9.328, 19.83], [-0.057, 7.974, 20.421], [1.601, 5.247, 23.542], [5.16, 3.985, 15.832], [0.235, 5.184, 16.612], [8.589, 9.248, 21.956], [7.884, 3.197, 16.021], [6.848, 3.955, 23.924], [5.099, 3.999, 21.961], [5.102, -0.003, 23.542], [1.47, 3.146, 18.416], [3.048, 1.744, 18.654], [3.343, 2.787, 20.321], [3.35, 1.143, 23.968], [-0.149, 2.583, 22.442], [-0.247, 1.496, 18.725], [1.442, 4.539, 19.93], [1.598, 3.994, 21.96], [8.479, 2.451, 18.418], [3.352, 7.832, 22.439], [1.601, 1.468, 22.15], [5.1, 6.72, 22.157], [1.598, 9.243, 21.955], [3.508, 6.553, 18.326], [8.439, 3.972, 19.78], [-0.152, 9.202, 23.908], [-0.149, 6.395, 23.968], [3.318, 8.036, 20.302], [0.049, 0.08, 20.128], [-0.149, 7.832, 22.438], [2.265, 10.044, 14.985], [6.85, 2.588, 22.445], [8.968, 9.147, 19.736], [6.852, 6.396, 23.97], [3.351, 2.584, 22.442], [-0.219, 2.85, 20.306], [7.19, 1.026, 17.4], [-0.148, 1.143, 23.967], [8.599, 5.249, 23.545], [5.103, 1.47, 22.156], [1.459, 0.522, 17.932], [5.141, 4.06, 19.853], [5.101, 5.248, 23.546], [8.6, 1.472, 22.154], [-0.151, 3.953, 23.913], [3.065, 2.35, 16.554], [1.512, 9.41, 16.635], [0.261, 8.711, 18.202], [1.6, 6.717, 22.152], [0.034, 2.56, 16.14], [6.85, 7.837, 22.442], [9.963, 6.429, 10.398], [9.53, 4.081, 14.122], [0.468, 7.749, 15.887], [7.222, 5.315, 14.604], [5.37, 5.3, 18.154], [3.334, 0.037, 19.675], [8.977, 7.21, 14.22], [2.881, 5.179, 16.982], [0.788, 8.171, 13.246], [6.762, 4.892, 16.402], [2.925, 4.288, 12.846], [2.804, 8.475, 17.724], [9.855, 9.719, 14.662], [8.556, 7.548, 18.446], [6.823, 6.744, 18.715], [5.56, 1.374, 16.206], [1.64, 3.94, 16.271], [2.499, 6.047, 12.766], [5.196, 7.794, 18.517], [5.317, 2.433, 11.371], [6.822, 5.471, 20.183], [2.147, 9.976, 13.229], [8.611, 5.536, 13.404], [7.34, 5.357, 12.01]]}, "run_times": ["melt and quench of 2 cells with the learned potential PET-MAD, 64 runs (168 atoms): 1,980 to 5,431 s each on 4 vCPUs (AMD EPYC, Intel Xeon).", "r²SCAN relaxation, 128 runs (168 atoms): 87 to 1,129 s each on 16 vCPUs (AMD EPYC, Intel Xeon).", "HSE06 single point, 4 runs (168 atoms): 411 to 964 s each on 16 vCPUs (AMD EPYC, Intel Xeon)."]}